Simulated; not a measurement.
{"formula": "BaSnP2Se8", "space_group": "P-3", "property": "Bader charges", "method": {"name": "r²SCAN+rVV10, with Bader's analysis of the density", "program": "our DFT code", "known_error": "In our tests on over 100 crystals, our DFT code's and VASP's mean charges of an element differed by 0.01 e in the median, and by about 0.3 e at most, in perchlorates, where our DFT code's match a calculation with all the electrons."}, "notes": ["Sites are numbered by element in the order of the structure's list, and are given only where an element's atoms differ by 0.05 e or more.", "A Bader charge is not an oxidation state: in a salt it's usually smaller, and in an alloy it also counts how the atoms share the space.", "Our own script averages the atoms' charges, and gives any maximum of the density on a bond between two like atoms of a non-metal or metalloid to those atoms.", "The values leave out spin–orbit coupling."], "caution": "The crystal's structure or ground state is in some doubt; see the notes after the results.", "structure": {"cell": {"a": 6.276, "c": 9.276}, "sites": [["Ba", "1a", 0, 0, 0], ["Sn", "1b", 0, 0, 0.5], ["P", "2d", "1/3", "2/3", 0.252], ["Se", "2d", "1/3", "2/3", 0.0204], ["Se", "6g", 0.0174, 0.3478, 0.6835]], "relaxed_in": "r²SCAN+rVV10", "starting_structure": "a calculated one from the Alexandria database"}, "values": {"mean_charges_e": {"Ba": 1.53, "Sn": 1.3, "P": 0.52, "Se": -0.48}, "charges_of_unlike_sites_e": {"Se1": -0.52, "Se2": -0.47}, "mean_basin_volumes_Å3": {"Ba": 28.4, "Sn": 18.0, "P": 15.3, "Se": 29.9}}, "ground_state": {"method": "r²SCAN+rVV10", "program": "our DFT code", "energy_above_hull_meV_per_atom": 84, "magnetic_order": "none"}, "notes_on_the_results": {"notes": ["The remaining notes are on the crystal's structure and ground state.", "In r²SCAN+rVV10, a gap as narrow as this crystal's is often half the real one, or less."]}, "run_times": {"this_property": ["Our DFT code, r²SCAN+rVV10 single point with Bader charges (12 atoms, 150 k-points): 15 s on 16 vCPUs (AMD EPYC)."]}}